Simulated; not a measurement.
{"formula": "SrHCl3", "space_group": "P2_1/c", "property": "band gap", "method": {"name": "HSE06, without phonons or spin–orbit coupling, but for the values that name the coupling", "program": "dft"}, "notes": ["Coordinates of k are in the reciprocal axes of the conventional cell."], "structure": {"cell": {"a": 7.637, "b": 8.22, "c": 10.644, "beta": 134.23}, "sites": [["Sr", "4e", 0.1171, 0.1365, 0.2429], ["H", "4e", 0.2856, 0.5526, 0.156], ["Cl", "4e", 0.1175, 0.1623, 0.9695], ["Cl", "4e", 0.2863, 0.0036, 0.7759], ["Cl", "4e", 0.3284, 0.6347, 0.0095]], "relaxed_in": "r²SCAN", "starting_structure": "a calculated one from the Alexandria database"}, "values": {"band_gap_eV": 6.88, "gap_type": "indirect", "valence_top_at": "zone-boundary point k = (0.5, 0, 0)", "conduction_bottom_at": "Γ", "least_direct_gap_eV": 6.97, "least_direct_gap_at": "Γ", "band_gap_with_spin_orbit_eV": 6.88}, "ground_state": {"method": "r²SCAN", "program": "dft", "energy_above_hull_meV_per_atom": 23, "band_gap_eV": 6.19, "magnetic_order": "none"}, "notes_on_the_results": {"notes": ["Spin–orbit coupling doesn't change the gap in r²SCAN on this structure, and so is taken not to change HSE06's."], "on_the_method": {"known_error": "In our tests on 19 halides to which it gave over 6 eV, HSE06 was 2 eV narrower than the measured gap on average."}}, "run_times": {"this_property": ["HSE06 single point with band energies (20 atoms, 16 k-points, bands at 4 k-points): 27 s on 16 vCPUs (Intel Xeon).", "r²SCAN+SOC single point with band energies (20 atoms, 3×3×3 k-mesh, with a search for the band edges over many further k-points): 25 s on 16 vCPUs (Intel Xeon).", "Together these used 14 vCPU-minutes.", "Of these, the runs added for a study of the band edges with spin–orbit coupling (methods run: r²SCAN+SOC) used 6.7 vCPU-minutes.", "A calculation may also rest on runs that weren't added for it."]}}